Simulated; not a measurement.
{"formula": "CoPdAs6", "space_group": "C2/m", "property": "orbital make-up of the electronic states", "method": {"name": "r²SCAN, with Löwdin's projections of the states", "program": "our DFT code", "known_error": "In our tests on 61 crystals, our DFT code and VASP agreed within 0.05 eV on a centre and 1 point on a share nine times in ten, but another choice of orbitals often changes a share by 10 to 60% of itself, and typically moves a centre by 0.1 eV, or by 0.3 for an early metal's d and 0.7 for a metal's p."}, "notes": ["Our DFT code projects the states on free atoms' orbitals, made orthogonal by Löwdin's method, and our own script averages over energy, so counts and shares are approximate.", "A shell's centre is the mean energy of the middle 80% of its filled states, over all its element's atoms, and its marks are the means around their 10% and 90% points. Its count includes its share of the bonds, so a formally empty shell has one too.", "Energies are from the Fermi level, and states are counted down to −12 eV, or −17 for As 4s and As 4p. A shell may have gaps between its marks, so its centre is a mean and needn't be a level. Weight in a distant band can pull a mark far out, and the centre too.", "Densities of states are of both spins, and are converged to about 5%, except beside narrow peaks and in dips. Those at the Fermi level are averaged over about 0.1 eV, so beside a steep edge they take in its tail.", "The rest of the states lies in shells that aren't named, such as most elements' outer s, or in no orbital, as between the atoms. Most metals' empty p shells aren't projected on, so their neighbours' counts and shares take in part of that weight.", "The remaining notes are on the crystal's structure and ground state.", "r²SCAN puts the magnetic metals Cr, Fe and Co too low in energy beside many of their compounds, so one that has been made can seem unstable, most of all where that element is among its competing phases."], "caution": "The crystal's structure or ground state is in some doubt; see the notes after the results.", "structure": {"cell": {"a": 11.855, "b": 8.42, "c": 8.451, "beta": 134.5}, "sites": [["Co", "4e", 0.25, 0.25, 0], ["Pd", "4f", 0.25, 0.25, 0.5], ["As", "4i", 0.1436, 0, 0.2861], ["As", "4i", 0.1509, 0, 0.9902], ["As", "8j", 0.0119, 0.3484, 0.6592], ["As", "8j", 0.1513, 0.3525, 0.1408]], "relaxed_in": "r²SCAN", "starting_structure": "a calculated one from the Alexandria database"}, "values": {"filled_shells": {"Co 3d": {"electrons_per_atom": 7.9, "centre_eV": -2.53, "lower_mark_eV": -4.4, "upper_mark_eV": -1.5}, "Pd 4d": {"electrons_per_atom": 9.0, "centre_eV": -4.63, "lower_mark_eV": -6.3, "upper_mark_eV": -3.1}, "As 4s": {"electrons_per_atom": 1.7, "centre_eV": -11.62, "lower_mark_eV": -14.4, "upper_mark_eV": -6.2}, "As 4p": {"electrons_per_atom": 3.3, "centre_eV": -4.24, "lower_mark_eV": -8.8, "upper_mark_eV": -1.7}}, "states_at_the_fermi_level_per_eV_per_atom": 0.39, "mean_states_per_eV_per_atom_in_ranges_from_the_fermi_level": {"−1.5 to 0 eV": 0.17, "−0.3 to 0 eV": 0.32, "0 to 0.3 eV": 0.52, "0 to 1.5 eV": 0.48}, "shares_at_the_fermi_level_percent": {"As 4p": 43, "Co 3d": 26, "As 4s": 14, "Pd 4d": 14, "the rest": 4}, "states_at_the_fermi_level_per_eV_per_atom_of_its_element": {"Co 3d": 0.81, "Pd 4d": 0.42, "As 4s": 0.072, "As 4p": 0.22}}, "ground_state": {"method": "r²SCAN", "program": "our DFT code", "energy_above_hull_meV_per_atom": 49, "magnetic_order": "ferromagnetic", "kind_of_order_is_decided_in_this_method": false}, "notes_on_the_results": {"notes": ["Within 1.5 eV of the Fermi level the density of states, per eV and atom and averaged over about 0.1 eV, is highest (0.66) at +0.40 eV. Within 1.5 eV of the Fermi level it is lowest (0.023) at −0.65 eV.", "The remaining notes are on the crystal's structure and ground state.", "The magnetic order is undecided, since the lowest states are too close to rank with confidence. DFT often gives a metal weak moments that the real one lacks, so this one's may not be real."]}, "run_times": {"this_property": ["Our DFT code, r²SCAN single point with density of states (16 atoms, 6×6×6 k-mesh, 11×11×11 k-mesh for the density of states, spin-polarised): 2.4 min on 16 vCPUs (AMD EPYC)."]}}